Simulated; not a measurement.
{"formula": "FeIrP", "space_group": "F-43m", "property": "orbital make-up of the electronic states", "method": {"name": "r²SCAN, with Löwdin's projections of the states", "program": "our DFT code", "known_error": "In our tests on 61 crystals, our DFT code and VASP agreed within 0.05 eV on a centre and 1 point on a share nine times in ten, but another choice of orbitals often changes a share by 10 to 60% of itself, and typically moves a centre by 0.1 eV, or by 0.3 for an early metal's d and 0.7 for a metal's p."}, "notes": ["Our DFT code projects the states on free atoms' orbitals, made orthogonal by Löwdin's method, and our own script averages over energy, so counts and shares are approximate.", "A shell's centre is the mean energy of the middle 80% of its filled states, over all its element's atoms, and its marks are the means around their 10% and 90% points. Its count includes its share of the bonds, so a formally empty shell has one too.", "Energies are from the Fermi level, and states are counted down to −12 eV, or −17 for P 3p. A shell may have gaps between its marks, so its centre is a mean and needn't be a level. Weight in a distant band can pull a mark far out, and the centre too.", "Densities of states are of both spins, and are converged to about 5%, except beside narrow peaks and in dips. Those at the Fermi level are averaged over about 0.1 eV, so beside a steep edge they take in its tail.", "The rest of the states lies in shells that aren't named, such as most elements' outer s, or in no orbital, as between the atoms. Most metals' empty p shells aren't projected on, so their neighbours' counts and shares take in part of that weight.", "These states are calculated without spin–orbit coupling, which would split Ir 5d.", "The remaining notes are on the crystal's structure and ground state.", "r²SCAN puts the magnetic metals Cr, Fe and Co too low in energy beside many of their compounds, so one that has been made can seem unstable, most of all where that element is among its competing phases.", "r²SCAN can give a metal moments that are too large, or that the real one lacks, and can choose the wrong order."], "caution": "The crystal's structure or ground state is in some doubt; see the notes after the results.", "structure": {"cell": {"a": 5.431}, "sites": [["Fe", "4a", 0, 0, 0], ["Ir", "4b", 0.5, 0.5, 0.5], ["P", "4c", 0.25, 0.25, 0.25]], "relaxed_in": "r²SCAN", "starting_structure": "a calculated one from the Alexandria database"}, "values": {"filled_shells": {"Fe 3d": {"electrons_per_atom": 6.8, "centre_eV": -2.32, "lower_mark_eV": -5.0, "upper_mark_eV": -0.4}, "Ir 5d": {"electrons_per_atom": 8.0, "centre_eV": -3.69, "lower_mark_eV": -6.7, "upper_mark_eV": -1.0}, "P 3p": {"electrons_per_atom": 3.6, "centre_eV": -6.21, "lower_mark_eV": -7.9, "upper_mark_eV": -2.3}}, "states_at_the_fermi_level_per_eV_per_atom": 0.56, "mean_states_per_eV_per_atom_in_ranges_from_the_fermi_level": {"−1.5 to 0 eV": 0.82, "−0.3 to 0 eV": 0.97, "0 to 0.3 eV": 0.44, "0 to 1.5 eV": 0.58}, "shares_at_the_fermi_level_percent": {"Fe 3d": 58, "Ir 5d": 25, "P 3p": 8, "the rest": 8}, "states_at_the_fermi_level_per_eV_per_atom_of_its_element": {"Fe 3d": 0.97, "Ir 5d": 0.43, "P 3p": 0.14}}, "ground_state": {"method": "r²SCAN", "program": "our DFT code", "energy_above_hull_meV_per_atom": 204, "magnetic_order": "antiferromagnetic"}, "notes_on_the_results": {"notes": ["Within 1.5 eV of the Fermi level the density of states, per eV and atom and averaged over about 0.1 eV, is highest (1.11) at −0.25 eV. It stays above half of that from −2.83 to +0.03 eV, which reaches beyond those 1.5 eV. Within 1.5 eV of the Fermi level it is lowest (0.28) at +1.00 eV.", "The remaining notes are on the crystal's structure and ground state.", "Another structure of this formula, one built by analogy with a form of FeCoP, in space group Pnma, lies 67 meV per atom below the crystal.", "In its magnetic order, a distortion strains the crystal by up to 1.0% and shifts atoms by up to 0.01 Å, which is averaged out in the structure that is given."]}, "run_times": {"this_property": ["Our DFT code, r²SCAN single point with density of states (6 atoms, 11×11×11 k-mesh, 20×20×20 k-mesh for the density of states, spin-polarised): 34 s on 16 vCPUs (AMD EPYC)."]}}